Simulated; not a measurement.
{"fragment": "I", "formula": "I", "covered_by": "CO*, 8 in the cell, or 7.8 a nm²", "face": "Ir(111)", "about": "Part of a network of reactions for the thermal atomic layer deposition of Ir on itself. The slab was cut from the crystal at rev-vdW-DF2's lattice (a = 3.859 Å), and is 11.1 Å thick, with its lowest 67% of atoms held. In rev-vdW-DF2's tests of this slab with Cl, CO and an adatom, a finer k-mesh than the energies' moved an energy of adsorption by up to 0.02 eV (1.0%), a wider cell (where the site was the same) by 0.05 eV (2.3%), and more held layers by 0.06 eV (2.9%), where the percentages are of those energies' mean size.", "method": "Plane-wave PAW DFT in our DFT code. rev-vdW-DF2 made the structures and vibrations, from starts that learned potentials proposed, and r²SCAN+rVV10, optB88-vdW and RPBE are single points on those structures. optB88-vdW is close kin to rev-vdW-DF2, so their agreement shows little. RPBE has no dispersion, so it binds large fragments too weakly, to the slab and to each other. A star marks what is adsorbed. Energies are electronic, with no zero-point energy unless they say so. PET-MAD ran with D3 dispersion. The slab is Ir96, with its lowest 64 atoms held, in a cell of 1.03 nm² by 27.5 Å, with a dipole correction. Its k-mesh is 2×2 shifted for structures and 3×3 shifted for energies, which are extrapolated from a Gaussian smearing of 0.2 eV. Each energy had a search for lower electronic states. rev-vdW-DF2's also tested for a magnet, and the other methods have spin only where it found one. In a bond or a structure the slab's atoms are marked (s) and the layer's (l), and z is from the slab's highest atom under the layer alone. Atoms count as bonded within 1.22 times the sum of their covalent radii plus 0.1 Å, and hollows of different stacking aren't told apart. Wavenumbers are with the slab held still, so by the reduced mass the stretch of a bond to one of its atoms is too low, by up to about half where that atom is much the lighter. The layer is held still too, so the stretch of a heavy atom's bond to one of its light atoms can be several times too low. The layer's copies are spectators, and whatever the equation names is added to them. Every structure has that same count, which stay whole on the slab but are arranged anew, and its energy is taken against the layer alone, as its own search arranged it, which needn't be the lowest way. What is added can squeeze the spectators into the rest of a small cell, which can cost more than on a wide face at this coverage. Only a metal atom that is added, bare or in a complex, may bond to spectators, and not if one of its ligands is their like. Any other bond to one counts as another species, and so as another step. Whether such a layer would form, or last at a process's temperature, isn't tested here.", "the_layer_alone_in_rev-vdW-DF2": {"copies_by_their_bonds": {"C to 1 Ir": 8}}, "known_errors": ["Against 9 binding energies of H, O and small molecules on Ru, Rh and Ir, derived from measurements, the mean absolute error was 0.33 eV (29% of the mean size) in rev-vdW-DF2, 0.49 (43%) in r²SCAN+rVV10, 0.33 (29%) in optB88-vdW and 0.29 (25%) in RPBE. In rev-vdW-DF2, all of them were too strong. RPBE's error is mostly that of NH₃ and two alkanes, which it binds too weakly or not at all. In rev-vdW-DF2, 7 differences between them of over 0.2 eV (0.61 on average) were 25% off, and 100% had the right sign. So rev-vdW-DF2 missed our pass mark (0.2 eV and 25%, with differences under 50% off and 85% right in sign). Trends between faces are barely tested. No measured case had a halogen, a precursor or a large ligand, or was on Mo or a compound.", "That check is of clean faces. Among spectators only two values were checked, water's binding among O on Ru and CO's barrier to burning among O on Rh (with 0.44 of a layer, against the measured 0.5), and the mean absolute error was 0.18 eV (20% of the mean size) in rev-vdW-DF2, 0.33 (37%) in r²SCAN+rVV10, 0.18 (21%) in optB88-vdW and 0.27 (30%) in RPBE. These are too few for a pass.", "A lower arrangement may exist. A fragment that is no step's reactant has seldom had such a start.", "Of 161 random states and tops on covered faces, a search twice as long from another seed found one lower by over 0.1 eV for 29 (18%), by 1.12 eV at most, and only a higher one for 25. It found one for 1 of the 2 that had none.", "In 14 random cases with no spin in the narrower cells, VASP's r²SCAN+rVV10 gave the saddles' heights over their two ends within 0.008 eV of this program's on average (1.0% of their mean size), and 0.04 eV at worst."], "search": "The learned potential PET-MAD relaxed 72 starts, and then 32 changes to the lowest. Another learned potential relaxed the lowest again. DFT relaxed 5 of the proposed structures.", "reaction": "I(g) → I*", "its_energy_eV": {"covered": {"rev-vdW-DF2": -2.72, "r²SCAN+rVV10": -2.95, "optB88-vdW": -2.63, "RPBE": -1.62, "range": "1.33 eV, 54% of their mean size (0.32 eV without RPBE)", "signs": "agree"}, "clean": {"rev-vdW-DF2": -3.13, "r²SCAN+rVV10": -3.35, "optB88-vdW": -3.02, "RPBE": -2.37}}, "rise_from_the_clean_face_eV": {"rev-vdW-DF2": 0.41, "r²SCAN+rVV10": 0.4, "optB88-vdW": 0.39, "RPBE": 0.75, "range": "0.36 eV, 74% of their mean size (0.02 eV without RPBE)", "signs": "agree"}, "in_rev-vdW-DF2": {"bonded": "I to 3 Ir", "bonded_on_the_clean_face": "I to 3 Ir", "bonds_to_the_slab_Å": {"I1–Ir(s)": [2.73, 2.76, 2.82]}, "bader_charge_e": 0.09, "work_function_eV": {"the_layer_alone": 6.23, "with_it": 5.96}, "wavenumbers_cm-1": "56 75 122", "to_the_nearest_spectators_Å": ["I1–C(l) 3.51", "I1–C(l) 3.85", "I1–C(l) 3.89"], "structure_Å": "I1 0.00 0.00 2.04; Ir(s) -1.31 -0.86 -0.23; Ir(s) 1.40 -0.87 -0.24; Ir(s) 0.04 1.49 -0.25; C(l) 0.47 -3.47 1.78; C(l) 1.58 3.50 1.80; C(l) 3.81 -0.76 1.81"}, "run_times": ["a search for a fragment's layers with the learned potential PET-MAD (136 atoms): 3,047 s on 16 vCPUs (AMD EPYC).", "anneals by molecular dynamics, and relaxations with a learned potential, and not DFT (112 atoms): 83 s on one shared H100.", "relaxations with a learned potential, and not DFT, 2 runs (112 to 113 atoms): 2 s each on one shared H100.", "rev-vdW-DF2 relaxation of a slab in our DFT code, 10 runs (112 to 113 atoms): 79 to 487 s each on 16 vCPUs (AMD EPYC, Intel Xeon).", "rev-vdW-DF2 single point on a slab in our DFT code, with a search for lower electronic states, 3 runs (112 to 113 atoms): 47 to 485 s each on 16 vCPUs (AMD EPYC).", "a search for a fragment's poses with the learned potential PET-MAD (97 atoms): 98 s on 16 vCPUs (AMD EPYC).", "a search for a fragment's poses among spectators with the learned potential PET-MAD (113 atoms): 283 s on 16 vCPUs (Intel Xeon).", "r²SCAN+rVV10 single point on a slab in our DFT code, with a search for lower electronic states, 2 runs (112 to 113 atoms): 344 to 358 s each on 16 vCPUs (AMD EPYC).", "optB88-vdW single point on a slab in our DFT code, with a search for lower electronic states, 2 runs (112 to 113 atoms): 72 to 163 s each on 16 vCPUs (AMD EPYC, Intel Xeon).", "RPBE single point on a slab in our DFT code, with a search for lower electronic states, 2 runs (112 to 113 atoms): 49 to 154 s each on 16 vCPUs (AMD EPYC, Intel Xeon).", "rev-vdW-DF2 force constants of an adsorbate by finite differences in our DFT code (113 atoms): 388 s on 16 vCPUs (Intel Xeon)."]}